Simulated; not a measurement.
{"formula": "CuAgAu2", "space_group": "P4/mmm", "property": "optical response and colour of a metal", "method": {"name": "r²SCAN", "program": "dft", "known_error": "In our tests on 21 metals, its reflectance near 633 nm missed the measured one by 4 percentage points in the median, but by 19 to 28 in copper, TiN and AuAl₂, and in an earlier test by 38 in VN."}, "notes": ["The spectrum is that of independent particles, without local fields or spin–orbit coupling. The free electrons' damping isn't calculated, but taken as 0.1 eV. The transitions between bands are smeared by 0.1 eV, and their lifetimes, which would smooth peaks and dips, are left out.", "A reflectance is a flat surface's at normal incidence, and the colour is that of its mirror reflection in daylight. They and ε are means over polarisations. The film is free-standing and has that mean ε, and the sunlight is AM1.5G. The sphere is far smaller than the wavelength, and a value for a range is a mean over photon energy.", "r²SCAN puts the filled d bands of Cu, Ag and Au too high, so any transitions from them begin too low, in a true metal by some tenths of an eV.", "The lowest plasmon is taken as the first energy at which ε₁ rises through zero with an ε₂ under 2, or under 5 if that zero is sharp."], "values": {"unscreened_plasma_energy_of_free_electrons_eV": 8.51, "least_unscreened_plasma_energy_over_polarisations_eV": 7.68, "polarisation_of_plasmon_and_onset": "across c", "lowest_plasmon_eV": null, "interband_onset_eV": null, "reflectance_percent": {"450 nm": 48, "550 nm": 64, "633 nm": 82, "650 nm": 85}, "permittivity_at_633_nm": {"ε1": -11, "ε2": 4.4}, "interband_ε2": {"0.5 eV": 26, "0.75 eV": 19, "1 eV": 11, "1.25 eV": 5.1, "1.5 eV": 2.7, "2 eV": 3.9, "3 eV": 7.5, "5 eV": 4.6}, "plasmonic_quality_−ε1/ε2_at_633_nm": 2.5, "colour_CIELAB": {"L*": 85, "a*": 6, "b*": 16, "C*": 17}, "sunlight_absorbed_by_an_opaque_piece_percent": 20, "daylight_through_a_10_nm_film_percent": 50, "width_of_hyperbolic_range_eV": 0.0, "absorption_of_a_small_sphere_in_water_um2_per_um3": {"400 to 700 nm": 31, "700 to 1350 nm": 0.99}, "mean_interband_ε2_from_800_to_2500_nm": 13}, "structure": {"cell": {"a": 2.892, "c": 7.627}, "sites": [["Cu", "1a", 0, 0, 0], ["Ag", "1b", 0, 0, 0.5], ["Au", "2h", 0.5, 0.5, 0.2261]], "relaxed_in": "r²SCAN", "starting_structure": "a calculated one from the Alexandria database"}, "ground_state": {"method": "r²SCAN", "program": "dft", "energy_above_hull_meV_per_atom": 0, "magnetic_order": "none"}, "notes_on_the_results": {"notes": ["The free electrons' plasma energy is 8.51 eV (8.9 across c and 7.7 along c). The plasmon is given for light polarised across c, where the crystal conducts best. That polarisation's ε₁ first rises through zero at 6.55 eV, but with an ε₂ of 3.4 that is too damped to count as a plasmon. With such a loss a zero counts only if its width is under a fifth of its energy, and this one's width is more than that energy. That polarisation has no plasmon up to 20 eV.", "Up to 8 eV, the mean ε₂ of the transitions between bands has a local peak of 8.1 at 3.2 eV. For light polarised across c, the ε₂ of the transitions between bands is already over 1 at 0.3 eV, the lowest energy that is looked at, so no onset is given.", "At 633 nm, depending on the polarisation, it reflects 83% across c and 79% along c, a contrast of 4 points.", "The absorption of a small sphere of it in water has no strong, clear peak between 0.5 and 5 eV, but rises to 79 μm² per μm³ by 5 eV. The sphere's plasmon needs ε₁ near −3.5 and a small ε₂.", "From 6.03 eV to 6.54 eV, ε₁ is negative for one polarisation and positive for another, and that is the widest of several such stretches. But to count as hyperbolic it has to be larger in size than ε₂ in both, and no such range is 0.05 eV wide. Within that stretch it comes nearest at 6.25 eV, where ε is −0.17 + 3.6i across c and 0.17 + 3.6i along c."]}, "run_times": {"this_property": ["r²SCAN single point with independent-particle optics (4 atoms, 968 k-points, 20 empty bands): 7.1 min on 4 vCPUs (AMD EPYC)."]}}